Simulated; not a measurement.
{"formula": "Co3NiAlGe3", "space_group": "R3", "property": "band gap", "method": {"name": "HSE06, without phonons or spin–orbit coupling", "program": "dft", "known_error": "In our tests HSE06 closed several narrow gaps, of up to 0.3 eV, and an optical one of 0.75 eV. A zero can also be false where the real crystal has a lower symmetry."}, "notes": ["The remaining notes are on the crystal's structure and ground state.", "r²SCAN puts the magnetic metals Cr, Fe and Co too low in energy beside many of their compounds, so one that has been made can seem unstable, most of all where that element is among its competing phases."], "values": {"band_gap_eV": 0.0}, "structure": {"cell": {"a": 6.422, "c": 8.037}, "sites": [["Co", "9b", 0.0154, 0.2619, 0], ["Ni", "3a", 0, 0, 0.53], ["Al", "3a", 0, 0, 0.2245], ["Ge", "9b", 0.0952, 0.709, 0.4383]], "relaxed_in": "r²SCAN", "starting_structure": "a calculated one, made by putting other elements into a structure from the Materials Project or the Crystallography Open Database and relaxing it with the learned potential PET-OMat"}, "ground_state": {"method": "r²SCAN", "program": "dft", "energy_above_hull_meV_per_atom": 65, "band_gap_eV": 0.0, "magnetic_order": "none"}, "notes_on_the_results": {"notes": ["The valence and conduction bands overlap, by at least 0.30 eV."]}, "run_times": {"this_property": ["HSE06 single point with band energies (8 atoms, 175 k-points, bands at 6 k-points): 2.2 min on 16 vCPUs (AMD EPYC)."]}}